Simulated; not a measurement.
{"material": "amorphous Al₆₈Mg₂₃B₉ oxynitride with 9% N", "nominal_atomic_percent": {"Al": 29.24, "B": 3.87, "Mg": 9.89, "N": 5.13, "O": 51.87}, "how_its_cells_were_made": "The learned potential PET-MAD-S 1.6 cooled 6 melts of about 100 atoms (starting temperature 3200 to 3800 K) at 89 to 100 K/ps, with its pressure corrected to DFT's, to 45% of their starting temperature, and then to 300 K in a few ps. VASP, in r²SCAN+rVV10 without spin, then relaxed each glass's atoms and volume at 0 K. Springs kept the hot anions from pairing. So fast a quench leaves more disorder than a real glass has, and the composition may really crystallise or unmix.", "cell": "Number 3 of 6. One cell's values scatter about the glass's.", "atoms_in_the_cell": {"Al": 29, "B": 4, "Mg": 10, "N": 5, "O": 52}, "structure": {"method": "A learned potential's quench, last relaxed in r²SCAN+rVV10 by our DFT code.", "cubic_cell_side_angstrom": 10.318, "positions_angstrom": {"Al": [[0.53, 4.49, 10.2], [3.32, 3.09, 9.77], [4.45, 8.49, 4.5], [8.72, 9.6, 1.9], [4.32, 3.18, 5.85], [1.36, 8.05, 4.26], [5.38, 8.18, 9.18], [5.85, 4.8, 8.52], [9.7, 2.35, 6.73], [2.91, 0.92, 5.19], [9.42, 6.89, 0.74], [7.91, 7.42, 8.08], [3.49, 0.34, 10.0], [2.75, 9.77, 2.69], [6.55, 6.44, 0.59], [10.3, 8.0, 6.87], [1.85, 1.32, 7.84], [6.28, 0.95, 5.44], [5.71, 9.71, 1.59], [5.6, 2.44, 0.85], [4.38, 7.48, 1.57], [8.56, 3.83, 1.44], [3.04, 2.51, 2.35], [0.0, 9.41, 9.54], [7.88, 1.63, 2.89], [6.15, 6.36, 5.68], [7.16, 2.75, 7.6], [9.5, 10.27, 4.81], [3.15, 5.75, 5.39]], "B": [[6.97, 9.02, 5.21], [1.68, 3.65, 6.34], [1.76, 8.29, 1.13], [0.45, 5.35, 4.69]], "Mg": [[9.58, 1.57, 9.8], [1.75, 5.84, 8.28], [8.73, 5.03, 7.75], [5.35, 4.58, 3.2], [7.76, 10.23, 7.63], [8.12, 3.92, 4.61], [8.05, 6.55, 3.45], [1.78, 5.58, 2.32], [3.12, 8.74, 7.14], [0.51, 2.65, 3.74]], "N": [[5.85, 8.2, 0.62], [4.43, 8.96, 2.73], [1.6, 6.24, 4.41], [4.38, 7.08, 5.68], [7.89, 10.02, 5.54]], "O": [[9.8, 3.2, 0.35], [3.94, 9.19, 8.89], [5.12, 0.71, 0.52], [9.15, 10.17, 0.3], [7.05, 2.13, 4.35], [9.04, 3.11, 3.01], [7.8, 5.43, 1.52], [2.49, 1.1, 3.39], [8.8, 7.88, 2.11], [5.39, 6.28, 9.4], [5.01, 3.54, 9.89], [4.74, 2.93, 2.31], [4.59, 1.54, 5.2], [8.77, 1.61, 8.04], [1.84, 3.68, 2.7], [6.67, 8.65, 8.09], [6.79, 6.03, 7.32], [6.39, 1.27, 7.18], [2.65, 7.15, 1.24], [4.1, 4.46, 4.67], [7.39, 3.96, 8.87], [10.31, 5.3, 8.79], [0.17, 5.59, 1.23], [9.4, 8.95, 8.11], [2.31, 0.16, 6.65], [7.3, 2.52, 1.34], [1.31, 8.64, 2.58], [9.53, 5.53, 4.24], [2.86, 1.91, 0.71], [5.22, 6.0, 1.9], [3.33, 1.68, 8.67], [0.94, 2.86, 7.44], [10.25, 1.45, 5.35], [7.14, 0.02, 2.33], [2.57, 2.64, 5.81], [1.59, 7.59, 7.4], [2.77, 9.18, 4.63], [6.74, 5.26, 4.4], [8.42, 3.52, 6.47], [0.6, 8.07, 0.23], [7.09, 7.71, 4.83], [2.25, 4.45, 9.79], [9.41, 0.42, 3.09], [0.66, 4.08, 5.35], [2.47, 4.78, 6.79], [2.49, 9.59, 0.86], [0.09, 8.78, 5.23], [5.65, 9.54, 5.25], [0.89, 0.52, 9.08], [9.09, 6.78, 6.9], [5.42, 3.73, 7.11], [8.14, 6.91, 9.79]]}}, "density": {"method": "The volume that VASP's r²SCAN+rVV10 gave after the learned potential's quench.", "known_error": "It was 4% from the measured density (root mean square) in 45 oxide glasses and dense films.", "g_per_cm3": 2.98}, "thermal_conductivity": {"method": "Calculated by the harmonic theory of Allen and Feldman, in r²SCAN+rVV10 without spin, by our plane-wave PAW DFT code. That relaxed the cell's atoms again at its volume, to 0.003 eV/Å, and found its force constants by perturbation theory, at 500 eV and Γ. They were interpolated to 4×4×4 wavevectors, with the long-ranged forces of the Born charges. A mode's diffusivity sums its couplings to the others by the heat flux, and we gave that sum's delta function a Gaussian's standard deviation of 1.5 meV, which is four spacings of the lower half of the modes. The modes have Bose–Einstein statistics, and the structure is frozen at every temperature. Anharmonicity, the long free paths of sound waves, any electrons' heat and a film's interfaces are left out.", "known_error": "It usually reads low, and it failed its check on films. For about 55 bulk oxide glasses at room temperature, it gave a median 0.8 of the measured value, and 0.65 to 1.1 for eight in ten. About a quarter of those were measured as diffusivities, which we multiplied by our own heat capacities. For 19 oxide and nitride films the median was 0.8 too, but that range was 0.5 to 1.6, and it predicted the changes between one laboratory's films no better than assuming none. In–Zn and In–Ga–Zn oxides read 0.45 to 0.75, and no oxide of Hf or Zr could be checked. Other temperatures are nearly unchecked, and the cold values can be much lower still, as Si₃N₄'s was at 100 K.", "at_300_k_w_per_m_k": 1.36, "along_x_y_and_z_at_300_k_w_per_m_k": [1.3, 1.6, 1.17], "by_temperature_w_per_m_k": {"100 K": 0.553, "150 K": 0.857, "200 K": 1.08, "250 K": 1.24, "300 K": 1.36, "400 K": 1.51, "500 K": 1.59, "600 K": 1.64}}, "dielectric_response": {"method": "Perturbation theory in r²SCAN+rVV10 by our DFT code, on a shifted 2×2×2 mesh, with the ions' part from the harmonic modes at Γ. One soft mode can dominate that part in a cell.", "known_error": "These weren't themselves checked against measurements. In 356 oxide cells both constants were a median 2% above those of a method in VASP, whose static constant erred by about 25% against measured oxides. That one was 1.6 to 1.8 times too high for five of nine films with much La or Zr, and only 0.4 to 0.6 of the four highest measured constants, those of Nb₂O₅, SrTa₂O₆, LaLuO₃ and a bismuth borate.", "electronic_dielectric_constant": 2.87, "static_dielectric_constant": 8.35, "mean_born_charges_e": {"Al": 2.64, "B": 2.21, "Mg": 2.03, "N": -2.08, "O": -1.83}}, "run_times": ["r²SCAN+rVV10 relaxation, perturbation theory with a field and Allen–Feldman sums in our DFT code (100 atoms): 396 s on 16 vCPUs (AMD EPYC)."]}